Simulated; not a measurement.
{"formula": "K5V3F14", "space_group": "Cccm", "property": "a calculation that gave no result", "of": {"calculation": "magnetocrystalline anisotropy", "settings": {"functional": "r2SCAN", "self-consistent": false}}, "method": {"name": "magnetocrystalline anisotropy, for the crystal as relaxed in r²SCAN+U (U = 1 eV on V)", "program": "dft"}, "notes": ["The remaining notes are on the crystal's structure and ground state.", "The crystal's structure is within 0.1 Å of space group P4/mnc.", "In our tests on five chlorides and bromides, the gap in r²SCAN with a U was up to 1.5 eV too narrow. We have tested no fluoride, whose gap may be several eV too narrow.", "r²SCAN+U can choose the wrong magnetic order, or give one to a crystal that really has none.", "With a U, an order of the d orbitals can distort a crystal far more than it really does."], "caution": "The crystal's structure or ground state is in some doubt; see the notes after the results.", "structure": {"cell": {"a": 10.7, "b": 10.734, "c": 11.714}, "sites": [["K", "4e", 0.25, 0.25, 0], ["K", "8g", 0.2117, 0, 0.25], ["K", "8h", 0, 0.2869, 0.25], ["V", "4c", 0, 0, 0], ["V", "4d", 0, 0.5, 0], ["V", "4f", 0.25, 0.75, 0], ["F", "8k", 0.25, 0.25, 0.3354], ["F", "8l", 0.0882, 0.6675, 0], ["F", "8l", 0.1682, 0.9168, 0], ["F", "16m", 0.0622, 0.1117, 0.1142], ["F", "16m", 0.1103, 0.4363, 0.114]], "relaxed_in": "r²SCAN+U (U = 1 eV on V)", "starting_structure": "a calculated one from the Materials Project"}, "ground_state": {"method": "r²SCAN+U", "program": "dft", "energy_above_hull_meV_per_atom": 0, "magnetic_order": "antiferromagnetic", "kind_of_order_is_decided_in_this_method": false}, "notes_on_the_results": {"notes": ["The anisotropy is not settled, since the spins' response to spin–orbit coupling comes out unstable. An unstable response may be the method's fault, or the calculated collinear order may be no minimum.", "The remaining notes are on the crystal's structure and ground state.", "The crystal's relaxation began in space group P4/mnc with 44 atoms in the primitive cell, and didn't keep that symmetry.", "The magnetic order is undecided, since the lowest states are too close to rank with confidence."]}, "run_times": {"this_calculation": ["r²SCAN single point with force-theorem magnetic anisotropy, stopped by an error, 3 runs (44 atoms, 16 k-points, spin-polarised): 3.5 to 10 min each on 16 vCPUs (AMD EPYC), summing to 17 min."]}}